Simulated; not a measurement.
{"property": "core-level binding energies and their shifts (XPS)", "surface": "amorphous HfO₂ with 6.7 OH per nm²", "species": "NH (imidogen), adsorbed whole. Its N is bonded to 2 Hf and 1 O of the surface. Within the slab 1 Hf–O bond opened.", "structure_from": "r²SCAN+rVV10 in our DFT code relaxed it, after a search with a learned potential. It's the lowest structure found in which the adsorbate stays whole, and its reactions, which may lead lower, weren't searched for. In that functional it lies at -2.16 eV from the clean slab and the free adsorbate.", "series": ["Core levels after adsorption of NHx on amorphous HfO₂ with 6.7 OH per nm², changing the number of H", "Core levels after adsorption of NH on hydroxylated amorphous oxides, changing the oxide"], "slab": "The slab was cut from a glass that the learned potential PET-MAD-S 1.6 quenched from the melt, and that r²SCAN+rVV10 relaxed to zero stress. Its lower part is held, and carries three split water molecules. That potential placed the water, and annealed the slab, and r²SCAN+rVV10 then chose among several forms. Here its cell has 63 O, 28 Hf, 15 H and N in all, on 1.19 nm², which makes 0.84 of the added species per nm². This is one patch of 1.2 nm² of one glass, whose sites differ from each other and from other patches'.", "definition": "A binding energy is the energy that takes one electron out of that atom's core shell, with the other electrons relaxed and the nuclei held, as in the main line of an X-ray photoelectron spectrum (XPS). It counts from the clean face's vacuum level, with the substrate's own lines held where they are on the clean face, as spectra are aligned in practice. A measured spectrum counts from the sample's Fermi level, and so lies several eV lower, so it's the distances between the lines here, the substrate's included, that compare with one. A shift is this line less the other, so that a positive one is a higher binding energy. Its initial-state part is the change in the depth of the shell's Kohn–Sham level without a hole, and its final-state part is the rest, which is negative where the hole is better screened. Satellites, multiplets and vibrations are left out.", "method": "Plane-wave PAW DFT in VASP 6.6.1, in r²SCAN, HSE06 and PBEsol, all on that one structure, with a cutoff of 450 eV, real-space projectors, Gaussian smearing of 0.05 eV, the Γ point, and the Coulomb kernel cut off across the vacuum. The PAW files are O, Hf_sv_GW, H and N_GW. Each energy is the difference of two self-consistent total energies, with and without the hole (ΔSCF). The hole is spherical and has no spin, and the rest of the core is frozen. The runs have no spin. The electron leaves the slab. Our own classical correction turns the thin slab, with a hole in every cell, into a thick solid with one hole. It treats the hole as a charge in a layered dielectric (after Komsa and Pasquarello, Phys. Rev. Lett. 110, 095505, 2013), whose permittivity is the slab's own answer to a field in r²SCAN. With a hole the bands' fillings are held, with few or no empty bands, so VASP's warnings of too few bands and of their order are expected. The energy is minimised until a step gains under 3 meV, or for at most 16 steps (twice, if those still gain over 30), in PBEsol from the ground state's orbitals, and then in each other functional from the last one's. That aims at the state which grows out of the ground state, though where the hole pulls an empty level down, electrons can drift into it. Charges are Bader's, from critic2, and count the hole's own. They're only a rough guide to a shift, since a hole makes its atom's basin swell, and the border between two atoms of one element moves easily. So a species' gain of Bader electrons overstates what the hole draws from the slab, most of all where its atom is bonded to the surface. A bond here is a distance within about 0.4 Å of the sum of two covalent radii.", "scale": "The calculation gives only differences, so each functional is made to match one measured line of each element, which no shift depends on: N 1s at 405.52 eV in NH3 gas (as given by Jana and Herbert, 2023); Hf 4f7/2 at 14.2 eV from the Fermi level in hafnium (as given by the X-Ray Data Booklet), with HSE06 made to match r²SCAN on HfCl4 gas instead; O 1s at 539.9 eV in H2O gas (as given by Ozaki et al., 2016). ", "known_errors": "Our lab check was on OH, water and small molecules on oxides, half of them on TiO₂. r²SCAN missed 14 measured shifts between two lines of one element in one sample by 0.30 eV on average, or 11% of their mean size (HSE06 by 0.31 eV and PBEsol by 0.29 eV), and by 1.1 at most, and had the right sign in 14 of the 14 of 0.2 eV or more. It missed 4 distances between lines of unlike elements by 0.34 eV on average, or 0.16% (HSE06 by 0.26 eV and PBEsol by 0.53 eV), and by 0.5 at most. That met our own marks. It had no case like this one, with such a species on this sort of substrate, so these values' errors may be larger. A transition metal's own line in a compound is less sure: r²SCAN missed 6 measured shifts of Ti, Cr, Fe and Co between gases by 0.45 eV on average, or 18% (HSE06 by 0.30 eV). The scale of Hf is set in a metallic crystal, and carries over to other materials less well. On such scales r²SCAN's binding energies of gases were off from measurements by -0.1 to +0.1 eV for Sn, -1.2 to -0.3 eV for Ti, -1.1 to -0.3 eV for Cr, +0.3 to +0.4 eV for Fe and +0.2 to +0.9 eV for Co (at most 0.3%), and no other element was tested. A distance between such a line and another element's has that error too, and shifts between like compounds should be surer. On the molecules by which we chose the PAW files, r²SCAN's shifts differed on average from those of all-electron PySCF, whose whole core relaxes, by 0.04 eV for N (1%; 8 molecules; 0.02 eV in the final-state part alone), 0.04 eV for Hf (2%; 3 molecules; 0.25 eV in the final-state part alone) and 0.03 eV for O (2%; 8 molecules; 0.05 eV in the final-state part alone). In tests on a few insulators and semiconductors, a line moved by 0.03 eV on average and 0.16 at most with the holes twice as far apart, at the same coverage (21 holes, in PBEsol); by 0.03 eV on average and 0.10 at most with a thicker slab (9 holes, in PBEsol); by 0.01 eV on average and 0.08 at most with a finer k-mesh (15 holes, in PBEsol); by 0.03 eV on average and 0.13 at most with a cutoff of 600 eV and exact projectors (9 holes, in r²SCAN). Between our thin slabs of one compound, the distance of the substrate's own lines from each other varies by up to about 0.4 eV (0.7 in SrTiO₃). No shift of a surface species from a free molecule was checked against measurements, and such a one also has the error of the face's vacuum level. The lines are for this coverage, and include the field of the species in the other cells. In three PBEsol tests outside metals, a quarter of the coverage moved a line by 0.14 to 0.37 eV, or 14 to 27% of the species' change to the vacuum level. A line also depends on its structure: bonds 0.02 Å shorter moved one molecule's Hf 4f by 0.22 eV.", "substrate": {"about": "Its own lines are of a hole on one atom near the clean slab's middle, which is only 6 Å under its outermost atoms, moved by their initial-state shifts to the mean of that element's atoms there.", "binding_energy_eV": {"Hf 4f7/2": {"r²SCAN": 20.53, "HSE06": 20.5, "PBEsol": 20.19}, "O 1s": {"r²SCAN": 534.35, "HSE06": 534.35, "PBEsol": 534.51}}, "standard_deviation_of_those_atoms'_levels_in_r²SCAN_eV": {"Hf": 0.2, "O": 0.3}, "electronic_permittivity_in_the_slab's_middle_in_r²SCAN": 4.4, "change_of_the_vacuum_level_from_the_clean_face's_in_r²SCAN_eV": -0.07}, "lines": [{"line": "N 1s", "atom": "N1", "which_is": "N in NH, bonded to H, and to O and 2 Hf of the surface", "atoms_like_it_with_itself": 1, "bond_lengths_ang": {"H": [1.02], "surface O": [1.45], "surface Hf": [2.21, 2.21]}, "height_over_the_clean_face's_outermost_heavy_atom_ang": -2.2, "binding_energy_eV": {"r²SCAN": 403.38, "HSE06": 403.47, "PBEsol": 403.49}, "shifts": [{"from": "free NH3's N bonded to 3 H", "eV": {"r²SCAN": -2.14, "HSE06": -2.05, "PBEsol": -2.03}, "initial-state_part_in_r²SCAN_eV": 0.97, "final-state_part_in_r²SCAN_eV": -3.11}], "in_r²SCAN": {"bader_charge_without_and_with_the_hole_e": [-0.83, -0.81], "species'_gain_of_bader_electrons_with_the_hole": 0.71, "correction_for_the_hole's_images_already_included_eV": 2.45}}, {"line": "Hf 4f7/2", "atom": "Hf2", "which_is": "surface Hf bonded to 6 O, and to N of the species", "atoms_like_it_with_itself": 2, "bond_lengths_ang": {"O": [2.05, 2.06, 2.11, 2.17, 2.22, 2.23], "species N": [2.21]}, "height_over_the_clean_face's_outermost_heavy_atom_ang": -3.1, "binding_energy_eV": {"r²SCAN": 20.57, "HSE06": 20.56, "PBEsol": 20.22}, "shifts": [{"from": "the substrate's own line", "eV": {"r²SCAN": 0.04, "HSE06": 0.06, "PBEsol": 0.03}, "initial-state_part_in_r²SCAN_eV": -0.04, "final-state_part_in_r²SCAN_eV": 0.08}], "in_r²SCAN": {"bader_charge_without_and_with_the_hole_e": [2.61, 2.73], "range_of_the_like_atoms'_initial-state_shifts_from_this_one_eV": [0.0, 0.19], "correction_for_the_hole's_images_already_included_eV": 2.39}}, {"line": "O 1s", "atom": "O3", "which_is": "surface O bonded to 2 Hf, and to N of the species", "atoms_like_it_with_itself": 1, "bond_lengths_ang": {"Hf": [2.17, 2.22], "species N": [1.45]}, "height_over_the_clean_face's_outermost_heavy_atom_ang": -2.2, "binding_energy_eV": {"r²SCAN": 536.01, "HSE06": 536.03, "PBEsol": 536.17}, "shifts": [{"from": "the substrate's own line", "eV": {"r²SCAN": 1.66, "HSE06": 1.68, "PBEsol": 1.66}, "initial-state_part_in_r²SCAN_eV": 1.32, "final-state_part_in_r²SCAN_eV": 0.34}], "in_r²SCAN": {"bader_charge_without_and_with_the_hole_e": [-0.88, -0.53], "correction_for_the_hole's_images_already_included_eV": 2.43}}], "agreement_of_the_functionals": {"shifts_whose_sign_they_agree_on": 2, "shifts_whose_sign_they_disagree_on": 0, "other_shifts_within_0.1_eV_of_zero_in_one_or_more": 1, "their_mean_span": "0.05 eV, or 4% of the shifts' mean size"}, "clean_face's_top_atoms'_binding_energies_in_r²SCAN_eV": ["O bonded to H and 2 Hf, 2.6 Å deep: 535.39", "O bonded to H and 2 Hf, 1.3 Å deep: 536.52", "Hf bonded to 6 O, 3.3 Å deep: 20.79", "O bonded to H and Hf, 1.5 Å deep: 535.20", "Hf bonded to 7 O, 3.3 Å deep: 20.74", "O bonded to 3 Hf, 3.4 Å deep: 534.43", "O bonded to 4 Hf, 3.5 Å deep: 533.94", "O bonded to 4 Hf, 3.2 Å deep: 534.44"], "structure": {"about": "In Å, with z along the outward normal. The atoms with lines are numbered, and the rest of the species and the slab's nearest atoms follow.", "cell_ang": [[11.045, 0.0, 0.0], [-0.301, 10.819, 0.0], [0.0, 0.0, 23.0]], "atoms": ["N1 0.00 0.00 0.00", "Hf2 1.55 -1.29 -0.89", "O3 1.26 0.72 -0.02", "H -0.27 -0.07 0.98", "O 2.60 -0.02 -2.11", "O 2.76 -2.93 -1.24", "O 2.54 -1.73 0.92", "O -0.02 -1.24 -2.39", "Hf 1.97 2.05 -1.58", "Hf -1.43 0.42 -1.63", "O 0.33 -3.12 -0.49", "H 2.30 2.54 1.15", "O 2.88 2.65 0.39", "O -2.08 -1.34 -0.75", "H 2.79 -1.19 1.68", "O 0.11 1.69 -2.50", "O -1.83 2.36 -0.94", "Hf -1.21 -2.99 -1.73", "Hf 3.77 -3.46 0.53", "O 1.23 -6.92 -1.26", "Hf 1.48 -4.78 -1.15", "H 1.28 -4.01 1.34"]}, "run_times": ["the ground state of a slab in VASP, in PBEsol and then r²SCAN and then HSE06, with its answer to a field (107 atoms): 1,861 s on 16 vCPUs (Intel Xeon).", "a core hole of a slab in VASP, in PBEsol and then r²SCAN and then HSE06, 3 runs (107 atoms): 1,051 to 1,168 s each on 16 vCPUs (AMD EPYC, Intel Xeon)."]}